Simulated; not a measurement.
{"formula": "Nb3Fe5B2", "space_group": "P4/mbm", "property": "electric field gradients and quadrupole couplings", "method": {"name": "r²SCAN", "program": "dft", "known_error": "In our tests on 74 crystals, none a known magnet or with a U, 83 quadrupole couplings lay typically 10% from the measured ones, but small ones can be far off, and in four salts with nearly degenerate d orbitals Fe's Mössbauer splittings were mostly 1.6 to 3 times too large."}, "notes": ["The gradients are for atoms at rest. Vzz is the tensor's principal value of largest size. A coupling is the size of eQVzz/h, for the isotope's tabulated quadrupole moment Q (Stone, IAEA, INDC(NDS)-0833, 2021). A site's number counts its element's sites in the structure's order.", "The remaining notes are on the crystal's structure and ground state.", "r²SCAN puts the magnetic metals Cr, Fe and Co too low in energy beside many of their compounds, so one that has been made can seem unstable, most of all where that element is among its competing phases.", "r²SCAN can give a metal moments that are too large, or that the real one lacks, and can choose the wrong order."], "caution": "Some of these results are doubtful; see the notes after them.", "values": {"sites": {"Nb1": {"Vzz_1e21_V_per_m2": -1.57, "asymmetry": 0.0, "isotope": "93Nb", "quadrupole_coupling_size_MHz": 12.2, "highest_NQR_line_MHz": 2.03}, "Nb2": {"Vzz_1e21_V_per_m2": 1.83, "asymmetry": 0.01, "isotope": "93Nb", "quadrupole_coupling_size_MHz": 14.2, "highest_NQR_line_MHz": 2.36}, "Fe1": {"Vzz_1e21_V_per_m2": 2.77, "asymmetry": 0.9}, "Fe2": {"Vzz_1e21_V_per_m2": -1.78, "asymmetry": 0.45}, "B": {"Vzz_1e21_V_per_m2": -0.28, "asymmetry": 0.25, "Vzz_axis": "along c", "isotope": "11B", "quadrupole_coupling_size_MHz": 0.272, "highest_NQR_line_MHz": 0.138}}}, "structure": {"cell": {"a": 8.717, "c": 3.025}, "sites": [["Nb", "2a", 0, 0, 0], ["Nb", "4g", 0.1749, 0.6749, 0], ["Fe", "2c", 0, 0.5, 0.5], ["Fe", "8j", 0.0696, 0.2222, 0.5], ["B", "4g", 0.3813, 0.8813, 0]], "relaxed_in": "r²SCAN", "starting_structure": "a calculated one from the Alexandria database"}, "ground_state": {"method": "r²SCAN", "program": "dft", "energy_above_hull_meV_per_atom": 172, "magnetic_order": "ferrimagnetic", "kind_of_order_is_decided_in_this_method": false}, "notes_on_the_results": {"notes": ["By Löwdin's projections, B's p orbital along the axis of Vzz holds 0.94 electrons, and the two across it 0.95 each on average. These counts move charge from anions to cations, so they compare only between sites with like neighbours, and to about 0.03 electron. In our tests an imbalance of under 0.2 electron followed the gradient poorly.", "At Nb1, Nb2, Fe1 and Fe2, a coarser mesh of k-points may change the gradient by up to a quarter, or by 0.04 × 10²¹ V/m² where it is small.", "The gradients are those of the magnetic state, whose order, uneven filling of the orbitals or slight distortion can give a site a gradient or an asymmetry that the structure's symmetry forbids. Where it makes a site's atoms differ, the largest is given. Vzz runs from −1.57 to −0.70 at Nb1 and from −1.78 to −1.67 at Fe2. An NQR line leaves out the hyperfine field of that order, which would split it.", "Where the asymmetry is near 1, Vzz's sign and axis say little.", "The remaining notes are on the crystal's structure and ground state.", "The magnetic order is undecided, since the lowest states are too close to rank with confidence."]}, "run_times": {"this_property": ["r²SCAN single point with electric field gradients, 2 runs (20 atoms, spin-polarised): 80 s (352 k-points) and 2.4 min (832 k-points) on 16 vCPUs (AMD EPYC).", "r²SCAN single point (20 atoms, 352 k-points, spin-polarised): 2.4 min on 16 vCPUs (Intel Xeon).", "Together these used 99 vCPU-minutes."]}}